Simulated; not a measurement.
{"formula": "La3CoBi", "space_group": "I4/mcm", "property": "magnetic ground state among collinear orders", "method": {"name": "r²SCAN+rVV10", "program": "dft", "known_error": "On metals of V to Ni other than oxides and halides in our tests, it told rightly whether a magnet has a net moment or is an antiferromagnet in 82 of 96, made strong magnets' net moments 14% too large on average, and gave moments to 13 of 22 that have no magnetic order. Its competing phases and elements may have used any of our builds. Put on one zero, their energies agreed within 0.13 meV per atom in nine of ten, but about one magnetic run in fifty ended in another state."}, "notes": ["The values leave out spin–orbit coupling.", "r²SCAN puts the magnetic metals Cr, Fe and Co too low in energy beside many of their compounds, so one that has been made can seem unstable, most of all where that element is among its competing phases."], "caution": "Some of these results are doubtful; see the notes after them.", "values": {"magnetic_order": "none", "kind_of_order_is_decided_in_this_method": true, "net_moment_μB_per_formula_unit": 0.0}, "structure": {"cell": {"a": 7.534, "c": 10.483}, "sites": [["La", "4b", 0, 0.5, 0.25], ["La", "8h", 0.2315, 0.7315, 0], ["Co", "4d", 0, 0.5, 0], ["Bi", "4a", 0, 0, 0.25]], "relaxed_in": "r²SCAN+rVV10", "starting_structure": "a calculated one from the Open Quantum Materials Database"}, "ground_state": {"method": "r²SCAN+rVV10", "program": "dft", "energy_above_hull_meV_per_atom": 53}, "notes_on_the_results": {"notes": ["Another structure of this formula, one built by analogy with a form of La₃CoSb, in space group Pnma, lies 52 meV per atom below the crystal.", "No lower state came from starting with parallel or opposed spins. The first, coarse run had moments, which died in the relaxation."]}}